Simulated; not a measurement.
{"formula": "Cu2ZnGeS4", "space_group": "I-4", "property": "barrier to an ion's migration", "of": {"ion": "Cu", "charge": 1, "mechanism": "interstitial", "path": "the easiest"}, "method": {"name": "r²SCAN in a supercell, on paths from nudged elastic bands in the learned potential PET-MAD", "program": "The DFT code, with UPET 0.3.1 and ASE 3.30 for the paths", "known_error": "For insulators' own interstitials we have compared only four barriers with measurements, and plain r²SCAN was 0.2 to 0.4 eV too low for F in three fluorites, and 0.06 for Ag in AgBr."}, "notes": ["The barrier is the least energy, above the lowest form of one isolated interstitial, at which the hops that were found join into an endless path. The energy to make the interstitial, its binding to other defects, and zero-point motion are left out.", "The supercell has 64 atoms and repeats every 10.6 Å, with the crystal's lattice held. The interstitial is made by adding Cu⁺, against a uniform background charge, so no polaron goes with it.", "The potential's own figures, the hops' lengths and the size corrections come from structures that the learned potential PET-MAD relaxed and DFT didn't. The potential was trained on r²SCAN, and has no notion of charge.", "Each energy has its own size correction, for the strain between the defect and its periodic copies, which the potential finds in a cell of 320 atoms.", "An element's sites are numbered in the order in which the structure lists them.", "The search follows a limited number of forms and hops, and can miss a lower path.", "Fixed settings of the search for hops, unless a run says otherwise: BFGS relaxes the defect's forms to 0.015 eV/Å or for 150 steps, whichever comes first. Each hop is first relaxed halfway along, in up to 5 of the roomiest ways past the atoms in between. Only hops that may bear on a barrier, and a few more, get a band, by one of those ways. Another way gets one only if its middle lies below that band's top, so a lower way can be missed. A band starts with 5 to 9 images between its ends, and has springs of 1 eV/Å² and the improved tangent. FIRE moves it to 0.3 eV/Å or for 25 steps, and then, with its top image climbing and looser limits for the others, to 0.04 eV/Å or for 80 steps. A band that passes a resting place is split there. A top image that hasn't settled is then moved on its own, by BFGS. A hop is given up if its ends relax to other places, if over 0.12 eV/Å is left on its top image, or if an atom jumps over 2.2 Å between images. In a larger cell BFGS relaxes each form and saddle to 0.01 eV/Å or for 110 steps, with a saddle kept from moving along its unstable mode, or along its band if none is found. It counts as lost there if its fastest atom's distance to one of its 4 nearest neighbours changes by over 0.3 Å. Any band still running 120 minutes into the search is stopped, and so is any relaxation at 180 minutes.", "Fixed settings of the denser bands in PET-MAD: up to 12 hops that still have no saddle, and may decide the easiest path or the barrier that was asked for, get such bands from two starts, and keep the lower. Those have 7 to 35 images between their ends, whatever number the run has set, and springs of 5 eV/Å². FIRE moves them whole for up to 250 steps, and only then do their top images climb, by BFGS. They are given up 220 minutes into the search, and in this potential the search's other two limits on time are 180 minutes longer than usual.", "Fixed settings of DFT's correction of a hop: it takes up to 10 quasi-Newton steps, which start from the potential's force constants and move no atom over 0.2 Å. They end once the next is predicted to change the energy by under 0.02 eV, or 0.06 after the last that is allowed, and that change is added. A saddle whose first forces reach 0.15 eV/Å (rms) is also tested by a step off it, if any step is left.", "The remaining notes are on the crystal's structure and ground state.", "r²SCAN puts Cu's and Ag's filled d levels too high, so such a compound's gap is typically 0.6 to 1.1 eV too narrow, and can close."], "values": {"barrier_eV": 0.09, "path_crosses_the_crystal": "along a, or along a like direction in a separate row", "hops_calculated_in_DFT": [{"between": "form A and form C", "atoms_move_by_Å": [1.45, 1.19], "saddle_above_the_lowest_form_eV": 0.09}], "energy_above_the_lowest_form_eV": {"form A": 0.0, "form B": 0.0, "form C": 0.07}, "neighbours_of_the_ion_that_moves_farthest": {"at_the_limiting_saddle": "2 S at 2.14 Å and 2 Ge at 2.87 to 3.28 Å", "nearest_other_atom_there": "Cu at 2.37 Å", "nearest_S_there_had_they_not_moved": "1.91 Å"}, "size_correction_in_the_barrier_eV": -0.03, "by_the_learned_potential_alone": {"barrier_eV": 0.16, "energies_along_the_limiting_hop_without_size_correction_eV": [0.0, 0.07, 0.13, 0.15, 0.18, 0.2, 0.17], "limiting_hop_bows_by_Å": 0.2}}, "structure": {"cell": {"a": 5.308, "c": 10.526}, "sites": [["Cu", "2a", 0, 0, 0], ["Cu", "2c", 0, 0.5, 0.25], ["Zn", "2b", 0, 0, 0.5], ["Ge", "2d", 0, 0.5, 0.75], ["S", "8g", 0.2423, 0.2501, 0.8729]], "relaxed_in": "r²SCAN", "starting_structure": "a calculated one from the Materials Cloud three-dimensional crystals database, as copied in the data set Massive Atomic Diversity"}, "ground_state": {"method": "r²SCAN", "program": "dft", "energy_above_hull_meV_per_atom": 0, "magnetic_order": "none"}, "notes_on_the_results": {"notes": ["As the potential relaxes it, without DFT, the interstitial can rest in several forms. Form A is at (0.00, 0.00, 0.25), with 4 S at 2.35 Å, 1 Zn at 2.72 Å, 2 Ge at 2.81 Å and 3 Cu at 2.63 Å. Form B, which is 0.08 eV higher, is at (0.00, 0.50, 0.01), with 4 S at 2.35 Å, 2 Zn at 2.78 Å, 1 Ge at 2.82 Å and 3 Cu at 2.55 to 2.64 Å. Form C, which is 0.13 eV higher, is a pair of Cu atoms 2.40 Å apart, in place of one on a site of Cu2. Form D, which is 0.26 eV higher, is a pair of Cu atoms 2.34 Å apart, in place of one on a site of Cu1.", "For the lowest interstitial and 1 of the other forms, DFT's energy is that of a structure which the potential relaxed and DFT didn't, since DFT's forces on it were already small.", "On the potential's interstitial and saddle, r²SCAN found forces of 0.06 eV/Å (rms). Relaxing the saddle in r²SCAN moved atoms by up to 0.18 Å. That took 1 step for the saddle.", "Of 19 candidate hops, the potential has a finished band for 18. The search dropped 1 of the 19 beforehand, for lying over about 5 eV halfway or for sliding to another resting place. With no correction for the cell's size, it has the limiting hop's top at 0.20 eV. The lowest hops that this calculation left to the potential are one from form B to form D, in which 2 atoms move together, by 1.92 and 1.35 Å, with its top at 0.27 eV; one from form A to form D, in which 2 atoms move together, by 2.04 and 1.29 Å, at 0.29 eV; one from form A to form D, in which 2 atoms move together, by 2.15 and 1.35 Å, at 0.29 eV.", "By the potential alone, on structures that it relaxed and with its size corrections, joining hops into one network in the ab plane takes 0.13 eV more than its own easiest path.", "Joining hops into one network in all three directions takes 0.25 eV, by a calculation that rests partly on structures which only the potential relaxed.", "In the supercell the potential has 0.20 eV for the saddle that limits its own easiest path, and on the same structures, with no atom moved, a second potential, PET-OMat, has 0.16 eV."]}, "run_times": {"this_property": ["The learned potential PET-MAD, relaxations and nudged elastic bands for an interstitial's hops, then single points of the smaller cell in PET-OMat (65 atoms, at least 18 paths, minima and saddles relaxed again with 321 atoms): 13 min on 16 vCPUs (AMD EPYC).", "The learned potential PET-MAD, finite-difference Hessian to precondition DFT's steps, 4 runs (65 atoms): 39 to 46 s each on 4 vCPUs, summing to 2.9 min.", "r²SCAN single point, 6 runs (65 atoms, 1 k-point, charged cell): 25 to 33 s each on 4 vCPUs (AMD EPYC), summing to 2.9 min.", "Together these used 4.0 vCPU-hours."]}}